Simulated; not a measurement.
{"formula": "PbNi2GeO6", "space_group": "R3", "property": "magnetic ground state among collinear orders", "method": {"name": "r²SCAN+U (U = 2.4 eV on Ni)", "program": "dft", "known_error": "On oxides and halides with a U in our tests, it told rightly whether a magnet has a net moment or is an antiferromagnet in 158 of 184, missed measured ordered moments by 0.3 μB on average, and gave an order to 10 of 11 that really have none. Its competing phases and elements may have used any of our builds. Put on one zero, their energies agreed within 0.13 meV per atom in nine of ten, but about one magnetic run in fifty ended in another state."}, "notes": ["The moments are spins alone, and a site's is that within a sphere whose radius is about 0.4 of its atom's shortest bond.", "A label such as Ni1 counts that element's sites, in the structure's order.", "The values with spin–orbit coupling rest on a further run, with no atom moved and the spins started along c. All the others leave it out.", "In our tests on oxides of divalent Mn or Ni, the gap in r²SCAN with a U was mostly too narrow, by up to 1.8 eV."], "caution": "Some of these results are doubtful; see the notes after them.", "values": {"magnetic_order": "ferrimagnetic", "kind_of_order_is_decided_in_this_method": true, "net_moment_μB_per_formula_unit": 0.0, "site_moments_μB": {"Ni1": 1.66, "Ni2": -1.68}, "with_spin_orbit": {"sizes_of_spin_moments_μB": {"Ni": 1.67}}, "without_it_on_the_same_k_points": {"sizes_of_spin_moments_μB": {"Ni": 1.67}}, "list_of_orders": [{"order": "the ground state's order (spins opposed in all of the Ni1–Ni2 pairs at 3.72 Å and all at 3.83 Å)", "energy_meV_per_magnetic_atom": -22}, {"order": "spins opposed in none of the Ni1–Ni2 pairs at 3.72 Å and all at 3.83 Å", "energy_meV_per_magnetic_atom": -19.6}, {"order": "spins opposed in 2/3 of the Ni1–Ni2 pairs at 3.72 Å and 2/3 at 3.83 Å", "energy_meV_per_magnetic_atom": -15.0}, {"order": "spins opposed in 1/3 of the Ni1–Ni2 pairs at 3.72 Å and 2/3 at 3.83 Å", "energy_meV_per_magnetic_atom": -14.5}, {"order": "parallel spins", "energy_meV_per_magnetic_atom": 0}]}, "structure": {"cell": {"a": 5.175, "c": 13.826}, "sites": [["Pb", "3a", 0, 0, 0], ["Ni", "3a", 0, 0, 0.208], ["Ni", "3a", 0, 0, 0.7152], ["Ge", "3a", 0, 0, 0.509], ["O", "9b", 0.0012, 0.3566, 0.7816], ["O", "9b", 0.0601, 0.6849, 0.2724]], "relaxed_in": "r²SCAN+U (U = 2.4 eV on Ni)", "starting_structure": "a calculated one from the Alexandria database"}, "ground_state": {"method": "r²SCAN+U", "program": "dft", "energy_above_hull_meV_per_atom": 65}, "notes_on_the_results": {"notes": ["By their coarse meshes of k-points, the list's energies can be several meV off.", "Its opposed Ni moments are equal, as in an antiferromagnet, and it counts as ferrimagnetic only because no symmetry relates their sites. Spins are opposed in all of the Ni1–Ni2 pairs at 3.71 Å and in all at 3.83 Å.", "This is the lowest state found from nine collinear starts. The list's distances and energies, per Ni, are from rougher runs with fewer k-points, on the structure relaxed from parallel spins. With the two compared states relaxed and with the full k-points, this state lies 24 meV per Ni below parallel spins. The list leaves out further states, from −8.3 up."]}}